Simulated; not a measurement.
{"formula": "ZrTiGe", "space_group": "P-62m", "property": "Bader charges", "method": {"name": "r²SCAN, with Bader's analysis of the density", "program": "our DFT code", "known_error": "In our tests on over 100 crystals, our DFT code's and VASP's mean charges of an element differed by 0.01 e in the median, and by about 0.3 e at most, in perchlorates, where our DFT code's match a calculation with all the electrons."}, "notes": ["Sites are numbered by element in the order of the structure's list, and are given only where an element's atoms differ by 0.05 e or more.", "A Bader charge is not an oxidation state: in a salt it's usually smaller, and in an alloy it also counts how the atoms share the space.", "Our own script averages the atoms' charges, and gives any maximum of the density on a bond between two like atoms of a non-metal or metalloid to those atoms.", "Electrons between the atoms, as in an electride, count as an atom's unless the density has a maximum there."], "values": {"mean_charges_e": {"Zr": 1.17, "Ti": 0.94, "Ge": -2.1}, "charges_of_unlike_sites_e": {"Ge1": -2.26, "Ge2": -2.02}, "mean_basin_volumes_Å3": {"Zr": 16.5, "Ti": 12.9, "Ge": 24.9}}, "structure": {"cell": {"a": 7.097, "c": 3.738}, "sites": [["Zr", "3f", 0.4058, 0, 0], ["Ti", "3g", 0.7514, 0, 0.5], ["Ge", "1a", 0, 0, 0], ["Ge", "2d", "1/3", "2/3", 0.5]], "relaxed_in": "r²SCAN", "starting_structure": "a calculated one from the Open Quantum Materials Database"}, "ground_state": {"method": "r²SCAN", "program": "our DFT code", "energy_above_hull_meV_per_atom": 8, "magnetic_order": "none"}, "notes_on_the_results": {"notes": ["The remaining notes are on the crystal's structure and ground state.", "The crystal lies 8 meV per atom above another structure of this formula, one from our own calculations in space group P4/nmm."]}, "run_times": {"this_property": ["Our DFT code, r²SCAN single point with Bader charges (9 atoms, 637 k-points): 36 s on 4 vCPUs (AMD EPYC)."]}}